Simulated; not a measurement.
{"formula": "CsRbPdF6", "space_group": "P3m1", "property": "refractive index and optical absorption", "method": {"name": "r²SCAN by independent particles, moved to HSE06's gap, without excitons, local fields, phonons or spin–orbit coupling", "program": "dft", "known_error": "In our tests on 54 crystals with direct gaps over 1.2 eV, it missed the refractive index measured below the gap by 3% on average, while Abbe numbers were about a quarter too high, and absorption near the edge was often only half the measured."}, "notes": ["If this gap lies between the filled and the empty d levels of Pd, excitations within that shell can absorb light far below it.", "The onsets share the error of HSE06's gap. We have no test on such crystals, and in our tests on nine compounds of Pd, Pt or Ir without moments, none an oxide, fluoride or chloride, HSE06 missed the measured gap by 0.3 eV on average, either way.", "The remaining notes are on the crystal's structure and ground state.", "In our tests on compounds of Rh, Ir, Pd, Pt or Au with oxygen or a halogen, the gap in r²SCAN was typically 30 to 50% narrower than HSE06's, which may itself be too wide."], "values": {"refractive_index_at_long_wavelengths": 1.63, "electronic_permittivity": 2.66, "refractive_index_at_589_nm": 1.65, "refractive_index_at_589_nm_by_polarisation": {"across c": 1.66, "along c": 1.64}, "birefringence_at_long_wavelengths": 0.026, "birefringence_at_589_nm": 0.027, "abbe_number": 37, "onset_of_direct_absorption_at_1_per_μm_eV": 4.66, "onset_above_band_gap_eV": 0.12, "onset_of_direct_absorption_at_10_per_μm_eV": 6.0, "direct_absorption_at_589_nm_per_μm": 0, "efficiency_of_an_ideal_solar_cell_0.5_μm_thick_by_direct_absorption_percent": 0.0}, "structure": {"cell": {"a": 6.061, "c": 4.941}, "sites": [["Cs", "1a", 0, 0, 0], ["Rb", "1b", "1/3", "2/3", 0.4221], ["Pd", "1c", "2/3", "1/3", 0.6981], ["F", "3d", 0.5132, 0.4868, 0.9112], ["F", "3d", 0.8185, 0.1815, 0.4817]], "relaxed_in": "r²SCAN", "starting_structure": "a calculated one from the Alexandria database"}, "ground_state": {"method": "r²SCAN", "program": "dft", "energy_above_hull_meV_per_atom": 8, "magnetic_order": "none"}, "notes_on_the_results": {"notes": ["Every transition is moved up by 1.78 eV, which makes the least direct gap 4.56 eV, as in HSE06. The band gap in HSE06 is 4.54 eV, and without phonons nothing is absorbed between the two.", "The transition across r²SCAN's least direct gap, at M, is forbidden or nearly so: its Kane energy 2|p|²/m is under 0.01 eV. The first transition at that point whose mean Kane energy is 1 eV or more lies 2.71 eV higher.", "The polarisations' onsets lie close together: their spread, from where one reaches 1 per μm to where all do, is 0.02 eV.", "Up to 12 eV, the mean ε₂, smoothed by 0.1 eV, has peaks of 0.20 at 4.8 eV, 4.6 at 6.5 eV and 12 at 7.6 eV."]}, "run_times": {"this_property": ["HSE06 single point with band energies (9 atoms, 80 k-points, bands at 4 k-points): 23 s on 16 vCPUs (Intel Xeon).", "r²SCAN single point with independent-particle optics (9 atoms, 150 k-points, 76 bands, k·p interpolation between the k-points): 18 s on 4 vCPUs (AMD EPYC).", "r²SCAN single point with independent-particle optics (9 atoms, 150 k-points, 1 k-point for the optics, 21 empty bands): 9 s on 4 vCPUs (AMD EPYC).", "Together these used 7.9 vCPU-minutes."]}}